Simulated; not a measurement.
{"formula": "Mg14ZnFeO16", "space_group": "P4/mmm", "property": "lattice thermal conductivity", "of": {"temperature_K": 600}, "method": {"name": "the phonons' Boltzmann equation with three-phonon, four-phonon and isotope scattering but none by spins, and wave-like tunnelling between branches, on forces from r²SCAN+U", "program": "The DFT code, phono3py 4.13 and FourPhonon 1.3, with our own scripts for the force constants", "known_error": "Our test against measurement left out runs that failed such a check."}, "notes": ["Mg and Zn are ordered here on sites with like surroundings, over which a real sample may mix them at random. The conductivity is the ordered model's. Scattering by disorder is left out, so the disordered alloy's may be several times lower, above all where it mixes unlike masses.", "The forces are those of the antiferromagnetic state that was calculated, at 0 K. Heat that the spins carry is left out, and so is their scattering of phonons. That scattering would lower the lattice's part, above all where the spins are disordered. In our test at 300 K, MnF₂, MnO and MnTe, and NiO and Fe₂O₃ with a U, came out at 0.7 to 1.4 times their measured conductivities, but Cr₂O₃ at 3.4 times.", "This cell is nearly made up of copies of a smaller one, whose branches it folds together, so tunnelling's share isn't settled. In our test, on structures that a learned potential relaxed and with its forces, practically pure MgO, Si and AlN in cells of 16 to 64 atoms got 11 to 25% less conductivity than in their own cells, and up to 22% of it counted as tunnelling, against under 1%.", "An element's sites are numbered in the order in which the structure lists them.", "Wavevectors q are in the reciprocal axes of the conventional cell.", "The remaining notes are on the crystal's structure and ground state.", "In our tests on oxides, the gap in r²SCAN with a U missed measured ones by 0.5 eV on average, and was about as often too wide as too narrow.", "r²SCAN+U can choose the wrong magnetic order, or give one to a crystal that really has none."], "caution": "Some of these results are doubtful; see the notes after them.", "structure": {"cell": {"a": 8.453, "c": 4.204}, "sites": [["Mg", "2e", 0, 0.5, 0.5], ["Mg", "4k", 0.25, 0.25, 0.5], ["Mg", "4l", 0.2496, 0, 0], ["Mg", "4n", 0.2472, 0.5, 0], ["Zn", "1b", 0, 0, 0.5], ["Fe", "1d", 0.5, 0.5, 0.5], ["O", "1a", 0, 0, 0], ["O", "1c", 0.5, 0.5, 0], ["O", "2f", 0, 0.5, 0], ["O", "4j", 0.2502, 0.2502, 0], ["O", "4m", 0.2523, 0, 0.5], ["O", "4o", 0.244, 0.5, 0.5]], "relaxed_in": "r²SCAN+U (U = 2.5 eV on Fe)", "starting_structure": "a calculated one from the Materials Project"}, "values": {"conductivity_W_per_m_K": null}, "ground_state": {"method": "r²SCAN+U", "program": "dft", "energy_above_hull_meV_per_atom": 10, "magnetic_order": "antiferromagnetic"}, "notes_on_the_results": {"notes": ["Those differ slightly, which adds to the error of any difference between the runs, and can by itself fail a check.", "The conductivity isn't settled, since the fitted force constants miss the cubic forces by 25.9%, where the limit is 25%. That is a failure of the fit, which in a magnet or a metal can come of the electrons changing their state as the atoms move.", "The solution itself came to 9.27 W/(m K), as a mean over directions. That and the figures below may be far off, and count as no values. The force constants were fitted to the forces in 22 randomly displaced supercells, with Born charges found by perturbation theory with PBEsol+U, on the crystal as relaxed in that, with a U of 3.5 eV on Fe.", "By direction, the solution came to 9.13 W/(m K) in the plane of a and b, and 9.55 along c.", "The heat capacity is 4.09 MJ/(m³ K). In displacements as large as classical thermal motion's, the cubic forces are 19% of the harmonic ones. The strongest bonds set that figure, which says little of a loosely held atom. Over all the modes, most of which carry little heat, the phonons' widths are on average 3.2% of their frequencies. Four-phonon collisions make 9% of the scattering of those that carry the heat.", "Half of the heat is carried by phonons below 75 cm⁻¹, and nine tenths below 354, in a spectrum that reaches 682. Half is carried by free paths of over 48 nm, in modes that hold 0.18% of the heat capacity. Half is carried by phonons that are faster than 5.7 km/s, and half by those that live longer than 9.2 ps. These medians follow whichever modes still carry the heat, so more scattering can raise them.", "By frequency, in steps of 50 cm⁻¹ from zero, the shares of the heat are 22, 34, 17, 2, 4, 5, 5, 3 and 3%, with 5% above 450. By branch, counted from the lowest at each wavevector, the first 6 carry 20, 42, 8, 2, 1 and 0%, and the other 90 together 26%.", "These are the 8 modes with the largest shares of the heat on this mesh of 225 wavevectors, each with its number of equivalent wavevectors, its frequency, speed and lifetime, and their joint share: branch 2 at q = (1/5, 0, 0), ×4, 47 cm⁻¹, 5.8 km/s, 66 ps, 12.8%; branch 1 at q = (1/5, 0, 0), ×4, 46 cm⁻¹, 5.8 km/s, 50 ps, 9.6%; branch 2 at q = (1/5, 0, 1/9), ×8, 70 cm⁻¹, 5.8 km/s, 24 ps, 8.6%; branch 1 at q = (0, 0, 1/9), ×2, 52 cm⁻¹, 5.8 km/s, 49 ps, 5.5%; branch 2 at q = (0, 0, 1/9), ×2, 52 cm⁻¹, 5.8 km/s, 49 ps, 5.5%; branch 2 at q = (1/5, 1/5, 0), ×4, 65 cm⁻¹, 5.8 km/s, 27 ps, 4.5%; branch 2 at q = (2/5, 1/5, 0), ×8, 101 cm⁻¹, 5.3 km/s, 8.8 ps, 2.0%; branch 2 at q = (2/5, 0, 1/9), ×8, 104 cm⁻¹, 5.2 km/s, 8.9 ps, 1.9%. The modes nearest Γ also stand for the longer waves that the mesh misses, so their shares, and those of the lowest frequencies, depend on the mesh.", "It would be 10% higher without four-phonon scattering, 2% higher with one isotope of each element, and the same by relaxation times, which treat every collision as resisting the flow. Tunnelling between modes gives 20% of it, or 1.8 W/(m K), which is left out of the shares of the heat above. Our own correction for the longest sound waves, which phono3py's mesh samples poorly, gives 17% of the conductivity. In grains of 100 nm, whose walls scatter every phonon, it is 6.04 W/(m K), or 65% as much. That includes 1.8 W/(m K) of tunnelling, which was calculated again with the walls' scattering added to the modes' widths. Of the heat in those grains, tunnelling aside, half is carried below 136 cm⁻¹ and nine tenths below 432, and the lowest three branches carry 50%. With tunnelling, the conductivity within such a grain is 5.85 W/(m K) along a, 5.85 along b and 6.40 along c. Tunnelling isn't calculated again for the mean values without four-phonon scattering and with one isotope of each element, but is held at 1.8 W/(m K).", "By the fitted force constants, the lowest optical mode at Γ is 154 cm⁻¹, moving the atoms mostly along c, with 53% of its kinetic energy on Zn and 30% on Fe; and the lowest mode of the waves that double the cell, at X, is 107 cm⁻¹, moving the atoms mostly perpendicular to c, with 40% of its kinetic energy on Mg (17% on Mg3 and 13% on Mg2), 32% on Zn and 27% on O (11% on O5). A mode can be low because its atoms are heavy, so these shares needn't show which atom is held most loosely.", "A separate calculation of its harmonic spectrum, by frozen waves, found no imaginary mode at its own wavevectors.", "The remaining notes are on the crystal's structure and ground state.", "The lowest calculated mixture of competing phases rests on the fitted energy of Fe, with which that metal's compounds are usually off by 0.1 eV for each of its atoms, and seldom by over 0.3. Alloys and other metal-rich compounds of Fe are left out in r²SCAN+U, and one of them might lower the mixture."]}, "run_times": {"this_property": ["Drawing of randomly displaced supercells: 7 s on 4 vCPUs (AMD EPYC).", "r²SCAN+U single point, with its SCF unconverged, 10 runs (spin-polarised): from 14 min (256 atoms, 1 k-point) to 92 min (256 atoms, 2 k-points) on 16 vCPUs (Intel Xeon), summing to 7.4 h.", "r²SCAN+U single point, 9 runs (spin-polarised): from 43 min (192 atoms, 2 k-points) to 4.4 h (320 atoms, 2 k-points) on 32 vCPUs (Intel Xeon), summing to 12 h.", "r²SCAN+U single point (256 atoms, 1 k-point, spin-polarised): 84 min on 16 vCPUs (Intel Xeon).", "r²SCAN+U single point, 15 runs (spin-polarised): from 4.2 min (192 atoms, 2 k-points) to 30 min (320 atoms, 4 k-points) on 16 vCPUs (Intel Xeon), summing to 2.9 h.", "r²SCAN+U single point (320 atoms, 4 k-points, spin-polarised): 28 min on 32 vCPUs (Intel Xeon).", "PBEsol+U single point, 3 runs (64 atoms, spin-polarised): from 13 s (3×3×3 k-mesh) to 51 s (5×5×5 k-mesh) on 16 vCPUs (Intel Xeon), summing to 1.7 min.", "PBEsol+U search for the lowest filling of the orbitals (64 atoms, 4 k-points, spin-polarised, light settings): 63 s on 16 vCPUs (Intel Xeon).", "PBEsol+U relaxation (64 atoms, 3×3×3 k-mesh, spin-polarised, 5 steps): 30 s on 16 vCPUs (Intel Xeon).", "PBEsol+U single point with band energies, 2 runs (64 atoms, 5×5×5 k-mesh, spin-polarised): 54 s (bands at 24 k-points) and 1.7 min (bands at 52 k-points) on 16 vCPUs (Intel Xeon).", "PBEsol+U DFPT permittivity and Born charges with their ground state (64 atoms, 36 k-points, further k-points of its own for the field's response, spin-polarised): 9.7 min on 16 vCPUs (Intel Xeon).", "phono3py and FourPhonon, phonon Boltzmann transport with three-phonon scattering and randomly sampled four-phonon processes, after a fit of force constants to given forces (32 atoms, 225 three-phonon q-points): 5.5 min on 16 vCPUs (AMD EPYC).", "Together these used 604 vCPU-hours."]}}